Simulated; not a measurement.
{"subject": "Segregation of W in place of Si to the (114)[1-10] symmetric tilt boundary of WSi2 (C11b)", "series": ["Guests in place of Si at the (114)[1-10] symmetric tilt boundary of WSi2 (C11b), in which the guest changes", "W in place of Si at the grain boundaries of WSi2 (C11b), in which the boundary changes"], "method": "Plane-wave PAW r²SCAN, at a cutoff of 330 eV, with no spin–orbit coupling, zero-point energy or entropy. The periodic cell has 144 sites and one guest for every 0.82 nm² of the boundary, 9.1 Å from its images. Its size is fixed, and its second boundary, whose atoms are held, is 12.0 Å away. The learned potential PET-MAD proposed forms at the boundary from 63 starts. r²SCAN relaxed 6 of those forms, mostly the likeliest to be lowest. The perfect crystal, in a cell of 81 sites, was searched likewise. A guest beside a vacancy wasn't tried, and a large one may lie lower there. Relaxations ran to 0.015 eV/Å, looser than the program's default, on 4 k-points with a Gaussian smearing of 0.25 eV. Each energy is a single point on 29 k-points, at a smearing of 0.15 eV, with a search for lower electronic states, extrapolated to no smearing. In those the program solves a few k-points and interpolates to the rest, which isn't its default, and the search's trials take a coarser mesh. The other cells' meshes are about as dense. The other methods are such single points on r²SCAN's lowest structures, scaled to their own volume of WSi2: PBEsol (330 eV, lengths × 0.9988) and RPBE (330 eV, lengths × 1.011). Neighbours are an element's atoms up to 1.25 times as far as its nearest. A Bader charge is left out where the program warned that the basins are ill-defined. A segregation energy is a form's energy less that of the guest's lowest form in the perfect crystal, so a negative one means that the boundary binds it. The perfect crystal's lowest form was also relaxed in r²SCAN in a cell of 432 sites. That changes its lowest energy by -0.16 eV in r²SCAN, -0.10 eV in PBEsol and -0.10 eV in RPBE, and the segregation energies count from there. Whether the guest would dissolve or precipitate isn't tested.", "known_errors": "In our tests on 6 cases in conducting compounds, twice the area moved the lowest segregation energy by 0.03 eV on average (3% of the mean size, and at most 0.05 eV), and the change in the work of separation by 0.02 eV on average (2% of the mean size, and at most 0.03 eV). Harder searches on other potentials found a form over 0.05 eV lower, in the bulk or at the boundary, in 1 of 20 random cases, and on the faces in 1 of 20. The wider cells were of NiAl, RuAl and TiN, the searches were in those, ZrN and TaN, and neither had a silicide or an antisite. In MoSi2 and WSi2 a defect's energy can converge slowly with the cell's size. So a weak binding's sign may differ at a lower coverage. ", "lab_check": "Too few measurements could be compared to pass or fail our segregation energies in conducting compounds. Against the only one, a loosely measured free energy in NiAl, r²SCAN bound the guest too strongly, by 438% of the measured size.", "clean_boundary": {"method": "r²SCAN", "crystal": "C11b", "disorientation_deg": 81.48, "energy_J_m2": 2.038, "excess_volume_A": 0.17, "work_of_separation_J_m2": 3.56, "roomiest_hole_radius_A": 2.04, "roomiest_hole_radius_in_the_bulk_A": 1.74, "repeat_in_coincidence_cells": 1, "found_by": "A search of 1,028 trials on interatomic potentials, ranked by the learned PET-MAD, varied the grains' slide, the boundary's number of atoms and its repeat, at the crystal's composition. r²SCAN relaxed the lowest candidates, and this is the lowest of those that ended soundly, or the simplest that ties with it. Another form lies within 3% of its energy."}, "in_the_perfect_crystal": [{"form": "in place of Si", "r²SCAN": {"site_without_the_guest": {"neighbours": "9 Si at a mean 2.88 Å and 5 W at a mean 2.61 Å", "Voronoi_volume_A3": 13.4}, "guest_to_neighbours_A": {"Si": [2.6, 2.65, 2.67, 2.67, 2.7, 3.16, 3.16, 3.24, 3.24], "W": [2.61, 2.62, 2.64, 2.64, 2.67]}, "guest_Voronoi_volume_A3": 13.9, "largest_move_of_the_host_A": 0.06, "guest_Bader_charge_e": 0.38}}], "at_the_boundary": [{"form": "in place of Si, 0.2 Å from the plane", "such_places_per_nm2": 3.68, "r²SCAN": {"site_without_the_guest": {"neighbours": "5 Si at a mean 2.51 Å and 4 W at a mean 2.65 Å", "Voronoi_volume_A3": 13.5}, "guest_to_neighbours_A": {"Si": [2.33, 2.46, 2.46, 2.51, 2.56], "W": [2.65, 2.69, 2.69, 3.13]}, "guest_Voronoi_volume_A3": 14.0, "largest_move_of_the_host_A": 0.27, "guest_Bader_charge_e": -0.05, "segregation_energy_eV": -3.08}}, {"form": "in place of Si, 0.6 Å from the plane (the roomiest site)", "such_places_per_nm2": 3.68, "r²SCAN": {"site_without_the_guest": {"neighbours": "3 Si at a mean 2.56 Å and 5 W at a mean 2.61 Å", "Voronoi_volume_A3": 14.6}, "guest_off_that_site_A": 1.21, "guest_to_neighbours_A": {"Si": [2.45, 2.46, 2.51, 2.58, 2.64, 2.65], "W": [2.62, 2.74, 2.9, 3.08]}, "guest_Voronoi_volume_A3": 14.9, "largest_move_of_the_host_A": 0.39, "segregation_energy_eV": -2.5}}, {"form": "in place of Si, 0.7 Å from the plane", "such_places_per_nm2": 3.68, "r²SCAN": {"site_without_the_guest": {"neighbours": "6 Si at a mean 2.59 Å and 4 W at a mean 2.60 Å", "Voronoi_volume_A3": 13.3}, "guest_to_neighbours_A": {"Si": [2.35, 2.41, 2.53, 2.7, 2.72], "W": [2.65, 2.67, 2.77, 2.81]}, "guest_Voronoi_volume_A3": 14.4, "largest_move_of_the_host_A": 0.25, "guest_Bader_charge_e": 0.05, "segregation_energy_eV": -2.4}}, {"form": "in place of Si, 1.7 Å from the plane", "such_places_per_nm2": 3.68, "r²SCAN": {"site_without_the_guest": {"neighbours": "6 Si at a mean 2.62 Å and 4 W at a mean 2.60 Å", "Voronoi_volume_A3": 13.4}, "guest_off_that_site_A": 0.4, "guest_to_neighbours_A": {"Si": [2.39, 2.46, 2.55, 2.64, 2.73, 2.82, 2.88], "W": [2.66, 2.72, 2.75, 2.77]}, "guest_Voronoi_volume_A3": 14.0, "largest_move_of_the_host_A": 0.39, "guest_Bader_charge_e": 0.11, "segregation_energy_eV": -1.73}}, {"form": "in place of Si, 1.6 Å from the plane (the tightest site)", "such_places_per_nm2": 3.68, "r²SCAN": {"site_without_the_guest": {"neighbours": "4 Si at a mean 2.48 Å and 5 W at a mean 2.61 Å", "Voronoi_volume_A3": 13.1}, "guest_off_that_site_A": 0.34, "guest_to_neighbours_A": {"Si": [2.43, 2.49, 2.61, 2.68, 2.76, 2.89], "W": [2.53, 2.62, 2.66, 2.77, 2.86]}, "guest_Voronoi_volume_A3": 13.7, "largest_move_of_the_host_A": 0.21, "guest_Bader_charge_e": 0.16, "segregation_energy_eV": -1.61}}, {"form": "in place of Si, 1.9 Å from the plane", "such_places_per_nm2": 3.68, "r²SCAN": {"site_without_the_guest": {"neighbours": "5 W at a mean 2.63 Å and 7 Si at a mean 2.86 Å", "Voronoi_volume_A3": 14.5}, "guest_to_neighbours_A": {"W": [2.54, 2.61, 2.73, 2.75, 2.8], "Si": [2.55, 2.62, 2.63, 2.81, 2.84, 3.17]}, "guest_Voronoi_volume_A3": 14.9, "largest_move_of_the_host_A": 0.13, "guest_Bader_charge_e": 0.35, "segregation_energy_eV": -1.38}}], "lowest_form": {"segregation_energy_eV": {"r²SCAN": -3.08, "PBEsol": -2.94, "RPBE": -2.83}, "agreement": "The methods agree on the sign. In r²SCAN, PBEsol and RPBE the boundary binds the guest. They span 0.25 eV, or 8% of the largest."}, "cohesion": {"method": "The cell is parted at the weakest cut that was found for the clean boundary (others may be as weak) by 13 Å of vacuum, with a dipole correction, and relaxed. The change in the work of separation is the guest's energy on the faces less that in its lowest form at the boundary (Rice and Wang's measure), so a positive one strengthens it and a negative one embrittles it. This is ideal brittle parting, with no plasticity, and it matters only as far as the guest gathers there. r²SCAN relaxed 5 of the potential's forms on the faces.", "lab_check": "Too few measurements could be compared to pass or fail our changes to cohesion in conducting compounds. r²SCAN had the right sign for 0 of 2 guests that mechanical tests find to strengthen NiAl's boundaries, or for 2 of 2 with the guest left where the cut finds it. No other compound was checked.", "with_the_guest_in_its_lowest_form_on_or_just_under_either_face": {"form": "in place of Si, 2.3 Å beneath the outermost plane of a face that ends in Si", "r²SCAN": {"site_without_the_guest": {"neighbours": "5 W at a mean 2.64 Å and 6 Si at a mean 2.79 Å", "Voronoi_volume_A3": 15.1}, "guest_off_that_site_A": 0.5, "guest_to_neighbours_A": {"Si": [2.56, 2.56, 2.67, 2.67, 2.9, 2.92], "W": [2.57, 2.57, 2.84, 2.84, 3.16]}, "guest_Voronoi_volume_A3": 16.6, "largest_move_of_the_host_A": 0.21, "guest_Bader_charge_e": 0.43, "change_in_work_function_eV": 0.06, "segregation_energy_eV": -2.91}, "change_in_work_of_separation_eV_per_guest": {"r²SCAN": 0.18, "PBEsol": 0.13, "RPBE": 0.21}, "at_this_coverage": {"r²SCAN": {"J_m2": 0.04, "percent_of_the_clean_work": 1.0}}, "agreement": "The methods agree on the sign. In r²SCAN, PBEsol and RPBE it raises the work of separation of the boundary. They span 0.08 eV, or 38% of the largest."}, "with_the_guest_left_where_that_cut_finds_it": {"form": "0.8 Å beneath the outermost plane of a face that ends in Si, though open to the vacuum, with one Si site left empty on the other face", "r²SCAN": {"site_without_the_guest": {"neighbours": "1 Si at a mean 2.32 Å and 3 W at a mean 2.58 Å"}, "guest_to_neighbours_A": {"Si": [2.38, 2.56, 2.56, 2.61], "W": [2.58, 2.81]}, "largest_move_of_the_host_A": 1.15, "guest_Bader_charge_e": 0.22, "change_in_work_function_eV": -0.03, "segregation_energy_eV": -2.21}, "change_in_work_of_separation_eV_per_guest": {"r²SCAN": 0.87, "PBEsol": 0.69, "RPBE": 0.86}, "at_this_coverage": {"r²SCAN": {"J_m2": 0.17, "percent_of_the_clean_work": 4.8}}, "agreement": "The methods agree on the sign. In r²SCAN, PBEsol and RPBE it raises the work of this parting, which isn't the easiest. They span 0.18 eV, or 21% of the largest."}}, "structure": {"about": "The lowest form at the boundary, relaxed in r²SCAN, in Å, from the guest outwards. The boundary is normal to z.", "cell": [[6.813, -5.988, 0.0], [6.813, 5.988, 0.0], [0.0, 0.0, 24.01]], "atoms": "W 0.00 0.00 0.00; Si -1.88 1.27 0.54; Si 0.86 -0.71 2.19; Si -1.31 -1.79 -1.08; Si 1.29 -0.77 -2.02; Si -1.60 -1.57 1.23; W 1.30 1.77 -1.49; W 1.08 -2.47 0.06; W 0.75 1.93 1.72; Si 2.80 1.09 0.60; W -1.03 0.02 -2.95; W -1.53 0.19 3.08; Si -1.01 2.54 -2.37; Si 3.12 -1.57 1.26; Si 3.33 -1.72 -1.12; W -1.33 3.68 0.11; Si -3.28 -0.79 -2.06; W -3.28 1.83 -1.52; Si -1.55 2.75 2.61; Si 0.68 -3.25 2.61; Si 1.28 0.90 -3.94; Si 0.73 1.04 4.11; W 3.02 0.17 3.14; Si 1.30 -3.42 -2.41; Si -3.79 -0.66 2.15; Si -4.40 0.06 -0.21; Si -0.98 -2.54 -3.47; W -3.74 -2.36 0.16; Si 0.97 4.22 -1.12; W -0.89 -4.20 -1.51; W 3.53 0.05 -2.98; Si -1.56 -2.39 3.65; W -3.92 1.88 1.69; Si 0.78 4.42 1.28; W -1.60 -4.08 1.69; Si 4.75 0.12 -0.15; Si 3.00 2.74 2.64; W 0.70 -1.53 4.60; W 1.28 -1.68 -4.42; Si 0.56 -4.88 0.64; Si 3.57 2.55 -2.32; Si 1.29 3.44 -3.48; Si -3.26 0.91 -3.93; Si 0.72 3.60 3.67; Si 2.99 -2.42 3.66; Si -0.99 1.74 -4.92; Si -0.98 -0.83 -5.40; Si 3.56 -2.53 -3.49; Si -1.57 1.89 5.11; Si -3.81 1.02 4.12; W -3.25 -1.69 -4.43; Si 5.32 -0.66 2.16; Si -1.56 -0.67 5.58; W -3.83 -1.53 4.62; Si 5.82 -0.77 -2.05; Si 2.98 1.90 5.13; W -0.99 4.30 -4.43; W -5.55 0.02 -2.98; Si 3.56 1.76 -4.92; Si 2.98 -0.68 5.60; Si -0.99 -5.07 -3.94; Si 3.56 -0.82 -5.40; Si 1.30 0.02 -6.42; Si 0.71 -4.09 5.12; W 1.29 2.59 -5.92; W -1.57 4.45 4.62; Si 1.29 -4.24 -4.93; Si 0.69 0.16 6.62; W 0.70 2.73 6.09; Si 5.27 1.04 4.12; W -6.09 0.19 3.14; W -0.97 -3.39 -5.93; W -1.57 -3.25 6.09; Si -3.24 0.02 -6.41; W -3.24 2.59 -5.93; Si 1.30 -2.56 -6.89; W -0.96 0.87 -7.40; W 2.97 -3.25 6.08; Si 0.69 -2.41 7.10; Si -3.85 0.16 6.62; Si 0.70 5.31 5.60; Si -0.97 3.43 -6.89; Si -5.52 -0.83 -5.40; W -1.59 1.03 7.58; Si -3.24 -2.56 -6.89; Si -1.58 3.58 7.10; Si -0.96 -1.70 -7.91; W 2.95 1.03 7.58; W 3.58 0.87 -7.40; Si -1.58 -1.56 8.07; Si -3.85 -2.41 7.10; Si 5.24 0.17 6.62; Si 1.32 1.73 -8.35; Si 5.85 0.02 -6.42; Si 2.97 -1.56 8.07; Si 0.66 1.89 8.53; Si 3.58 -1.70 -7.91; W 1.31 -0.85 -8.89; W 0.68 -4.96 7.58; Si 1.31 4.28 -7.91; W 0.71 -0.68 9.05; Si -3.22 1.73 -8.35; Si 0.70 4.42 8.07; W -5.50 0.87 -7.40; Si -0.95 -4.25 -8.35; W -3.23 -0.85 -8.89; Si -3.88 1.89 8.53; Si -1.61 -4.09 8.53; Si -0.94 2.57 -9.38; W -3.83 -0.68 9.05; Si -0.99 -0.02 -9.86; Si 1.33 -3.42 -9.38; Si -1.59 0.13 9.96; Si -1.64 2.78 9.68; Si 0.64 -3.21 9.68; W -0.96 5.13 -8.89; Si 3.60 2.57 -9.38; Si 2.95 0.13 9.96; Si 2.91 2.78 9.68; Si 3.56 -0.01 -9.86; W 5.25 -0.69 9.05; W -0.89 -2.57 -10.34; Si 1.28 0.89 -10.75; W -1.69 -2.43 10.50; W 1.38 3.41 -10.34; Si 1.01 1.14 10.90; W 0.58 3.56 10.50; W 2.85 -2.43 10.50; W 3.65 -2.57 -10.34; Si -3.27 0.89 -10.75; Si -5.53 -0.02 -9.86; Si -3.53 1.14 10.90; Si 1.47 -1.82 -11.37; Si -6.13 0.13 9.96; Si -0.41 -0.76 11.77; Si -3.07 -1.82 -11.37; Si -0.99 -5.10 -10.75; Si -1.26 -4.84 10.90; W -1.12 1.66 -11.86; Si -0.80 4.16 -11.37; W 3.42 1.66 -11.86; Si 4.13 -0.76 11.77; W 1.15 -4.33 -11.86; Si -4.96 -0.76 11.77"}, "run_times": ["relaxations with the learned potential PET-MAD, which propose the guest's sites, 3 runs (81 to 144 atoms): 35 to 428 s each on 16 vCPUs (AMD EPYC).", "r²SCAN relaxation, 21 runs (81 to 144 atoms): 54 to 801 s each on 8 vCPUs (AMD EPYC, Intel Xeon).", "r²SCAN single point, with a search for lower electronic states, in the DFT code, 4 runs (81 atoms): 194 to 256 s each on 8 vCPUs (AMD EPYC).", "PBEsol stresses of the perfect crystal, for its lattice, in the DFT code (3 atoms): 22 s on 16 vCPUs (AMD EPYC).", "PBEsol single point, with a search for lower electronic states, in the DFT code, 4 runs (81 atoms): 87 to 151 s each on 8 vCPUs (AMD EPYC).", "RPBE stresses of the perfect crystal, for its lattice, in the DFT code (3 atoms): 25 s on 16 vCPUs (AMD EPYC).", "RPBE single point, with a search for lower electronic states, in the DFT code, 4 runs (81 atoms): 119 to 165 s each on 8 vCPUs (AMD EPYC).", "r²SCAN single point, with a search for lower electronic states, in the DFT code, 10 runs (144 atoms): 20 to 39 s each on one H200.", "PBEsol single point, with a search for lower electronic states, in the DFT code, 3 runs (144 atoms): 20 to 24 s each on one H200.", "PBEsol single point, with a search for lower electronic states, in the DFT code, 4 runs (144 to 432 atoms): 15 to 29 s each on one H100.", "RPBE single point, with a search for lower electronic states, in the DFT code, 5 runs (144 atoms): 16 to 27 s each on one H200.", "r²SCAN relaxation (432 atoms): 17 s on one H100.", "r²SCAN single point, with a search for lower electronic states, in the DFT code, 2 runs (432 atoms): 44 to 51 s each on one H100.", "RPBE single point, with a search for lower electronic states, in the DFT code, 2 runs (432 atoms): 22 to 31 s each on one H100."]}